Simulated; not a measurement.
{"formula": "Ba2TeSe", "space_group": "Pmmn", "property": "Seebeck coefficient against doping and temperature", "of": {"carriers": "electrons"}, "method": {"name": "Boltzmann equation at a constant relaxation time, on r²SCAN's bands with spin–orbit coupling and without rVV10", "program": "The DFT code and BoltzTraP2 26.3.1", "known_error": "In our only tests with gaps over 1 eV in r²SCAN, on three oxides and TiCoSb, whose gaps reach 2.2 eV, it fell short of all 14 measured coefficients, typically by a third. Our checks add no k-points between the lines that a note describes, so a value can occasionally be off by several times what they show, above all where many bands cross near an edge, as in a supercell."}, "notes": ["Each mass is that of one parabolic band with as many electrons and the same conductivity or Seebeck coefficient.", "The values without an axis are for grains of all orientations side by side.", "While one sign of carrier conducts, the coefficient depends on how the relaxation time changes with energy, and not on its length. The second set of values has scattering in proportion to the density of states, which in doped crystals missed measurements by more, nearly always falling short, and sometimes had the wrong sign.", "The highest power factor is sought among the dopings of 10¹⁷ to 10²¹ per cm³ that give the coefficient the carriers' own sign, and leave the Fermi level within 0.5 eV of the gap.", "Doping only moves the Fermi level in the static crystal's bands, which is crude at 10²¹ per cm³. Phonon drag and polarons are left out, and whether the crystal can be so doped or so heated isn't calculated.", "The remaining notes are on the crystal's structure and ground state.", "The gap in r²SCAN+rVV10 is typically 20 to 30% too narrow, by our tests.", "With spin–orbit coupling a gap in r²SCAN+rVV10 is usually too narrow, so it needn't be nearer the real one than the gap without."], "structure": {"origin_choice": 2, "cell": {"a": 4.797, "b": 6.838, "c": 9.653}, "sites": [["Ba", "2a", 0.25, 0.25, 0.1131], ["Ba", "2a", 0.25, 0.25, 0.6384], ["Te", "2b", 0.25, 0.75, 0.6262], ["Se", "2b", 0.25, 0.75, 0.1215]], "relaxed_in": "r²SCAN+rVV10", "starting_structure": "a calculated one from the Open Quantum Materials Database"}, "values": {"net_doping_per_cm3": [1e+18, 1e+19, 1e+20, 1e+21], "seebeck_coefficient_microvolt_per_K": {"300 K": [-492, -297, -124, -31], "600 K": [-584, -387, -198, -60], "900 K": [-637, -439, -246, -87]}, "seebeck_coefficient_with_scattering_by_density_of_states_microvolt_per_K": {"300 K": [-437, -246, -89, -16], "600 K": [-533, -337, -154, -36], "900 K": [-587, -389, -199, -56]}, "seebeck_coefficient_by_axis_microvolt_per_K": {"a": {"300 K": [-496, -300, -125, -32], "600 K": [-586, -389, -199, -62], "900 K": [-639, -441, -248, -89]}, "b": {"300 K": [-482, -288, -120, -32], "600 K": [-578, -381, -194, -62], "900 K": [-634, -437, -245, -90]}, "c": {"300 K": [-500, -304, -127, -30], "600 K": [-588, -390, -200, -56], "900 K": [-638, -440, -246, -81]}}, "conductivity_over_relaxation_time_1e18_per_ohm_m_s": {"300 K": [0.068, 0.68, 6.8, 61], "600 K": [0.067, 0.67, 6.6, 60], "900 K": [0.065, 0.65, 6.5, 59]}, "conductivity_over_relaxation_time_by_axis_1e18_per_ohm_m_s": {"a": {"300 K": [0.067, 0.67, 6.8, 62], "600 K": [0.067, 0.67, 6.7, 62], "900 K": [0.066, 0.66, 6.5, 61]}, "b": {"300 K": [0.078, 0.77, 7.2, 63], "600 K": [0.072, 0.71, 7.0, 62], "900 K": [0.069, 0.68, 6.7, 62]}, "c": {"300 K": [0.06, 0.61, 6.3, 58], "600 K": [0.062, 0.62, 6.2, 57], "900 K": [0.061, 0.61, 6.1, 55]}}, "undoped_seebeck_coefficient_microvolt_per_K": {"900 K": -473}, "undoped_seebeck_coefficient_with_scattering_by_density_of_states_microvolt_per_K": {"900 K": -613}, "undoped_seebeck_coefficient_by_axis_microvolt_per_K": {"a": {"900 K": -549}, "b": {"900 K": -255}, "c": {"900 K": -701}}, "undoped_conductivity_over_relaxation_time_1e18_per_ohm_m_s": {"900 K": 0.00012}, "undoped_conductivity_over_relaxation_time_by_axis_1e18_per_ohm_m_s": {"a": {"900 K": 0.00011}, "b": {"900 K": 0.00014}, "c": {"900 K": 9.8e-05}}, "undoped_carriers_of_each_sign_per_cm3": {"900 K": 1300000000000000.0}, "fermi_level_above_the_conduction_band_bottom_eV": {"300 K": [-0.08, -0.02, 0.07, 0.34], "600 K": [-0.22, -0.1, 0.04, 0.34], "900 K": [-0.38, -0.2, 0.0, 0.33]}, "conductivity_mass_in_electron_masses": {"300 K": [0.41, 0.41, 0.42, 0.46], "600 K": [0.42, 0.42, 0.43, 0.47], "900 K": [0.43, 0.43, 0.44, 0.47]}, "seebeck_mass_in_electron_masses": {"300 K": [0.99, 0.99, 1.0, 1.0], "600 K": [1.0, 1.0, 1.0, 1.0], "900 K": [1.0, 1.0, 1.0, 1.0]}, "highest_power_factor_over_relaxation_time_1e10_W_per_m_K2_s": {"300 K": 10, "600 K": 29, "900 K": 51}, "doping_at_that_power_factor_per_cm3": {"300 K": 9e+19, "600 K": 2e+20, "900 K": 4e+20}, "seebeck_coefficient_at_that_power_factor_microvolt_per_K": {"300 K": -128, "600 K": -135, "900 K": -140}, "gap_of_these_bands_eV": 1.81}, "ground_state": {"method": "r²SCAN+rVV10", "program": "dft", "energy_above_hull_meV_per_atom": 16, "magnetic_order": "none"}, "notes_on_the_results": {"notes": ["The bands have a gap of 1.81 eV, against a gap of 2.02 eV without spin–orbit coupling.", "Within 0.3 eV of their bottom, the conduction bands have minima at the zone-boundary point k = (0.5, 0, 0) (one valley, shared by 2 bands) and at Γ (one valley, 0.02 eV higher). Here k is in the reciprocal axes of the conventional cell. Valleys with a barrier of under 15 meV between them count as one. Where two bands cross, the interpolation can make the crossing look like a valley.", "The sums count the calculated bands' states within 1.2 eV of the band edges, with BoltzTraP2's limit on the Fermi function's argument (fd._FD_XMAX) set to 60. For the second set, our script finds the mean squared velocity at each energy in bins of 0.005 meV, on up to eight randomly shifted k-meshes.", "BoltzTraP2 interpolated the bands from 534 k-points that symmetry leaves distinct, and misses further points near the edges by about 1 meV. The crystal's lattice planes lie up to 9.7 Å apart, so each k-point near a band edge was put on a line of 12 across the zone, at right angles to those planes. As a check, the sums were repeated with lines of half as many, and with a Fourier series that is smoother from one line to the next, each time with other random shifts. That changes the given tables of Seebeck coefficients and conductivities by 2% or less, with a coefficient's size taken as at least 86 μV/K and at most 500.", "The undoped values hang on the gap, and the coefficient above all on the assumption that electrons and holes have the same relaxation time. At 900 K they hold only for a perfect crystal, since a real one's defects can outnumber so few carriers. At 300 and 600 K so few carriers cross the gap that they aren't given."]}, "run_times": {"this_property": ["r²SCAN single point, 2 runs (8 atoms): 16 s (36 k-points) and 23 s (120 k-points) on 4 vCPUs (Intel Xeon).", "r²SCAN single point with band energies, 2 runs (8 atoms, 36 k-points): 21 s (bands at 72 k-points) and 21 s (bands at 18 k-points) on 4 vCPUs (Intel Xeon).", "r²SCAN+SOC single point with band energies, 3 runs (8 atoms, 36 k-points): from 19 s (bands at 30 k-points) to 54 s (bands at 159 k-points) on 16 vCPUs (Intel Xeon), summing to 2.0 min.", "r²SCAN+SOC single point with band energies, 2 runs (8 atoms, 36 k-points): 6.9 min (bands at 139 k-points) and 9.4 min (bands at 138 k-points) on 4 vCPUs (Intel Xeon).", "BoltzTraP2, band interpolation and Boltzmann transport, 3 runs (8 atoms, 11 bands): from 10 s to 14 s (both of those: 534 irreducible k-points) on 4 vCPUs (AMD EPYC), summing to 37 s.", "BoltzTraP2, band interpolation and search for valleys (8 atoms, 11 bands, 263 irreducible k-points): 1 s on 4 vCPUs (AMD EPYC).", "Together these used 1.8 vCPU-hours."]}}